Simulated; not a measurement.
{"subject": "Segregation of S in place of Al to the coincidence interface of Al-terminated θ-CuAl2(001) with O-terminated α-quartz SiO2(0001)", "series": ["Guests in place of Al at the coincidence interface of Al-terminated θ-CuAl2(001) with O-terminated α-quartz SiO2(0001), in which the guest changes", "S in place of Al at the interfaces of CuAl2 (θ phase), in which the other material or the faces that meet changes"], "method": "Plane-wave PAW r²SCAN, at a cutoff of 540 eV, with no spin–orbit coupling, zero-point energy or entropy. The periodic cell has 175 sites and one guest for every 1.08 nm² of the interface, 8.5 Å from its images. Its size is fixed, and its second interface, whose atoms are held, is 12.2 Å away across the CuAl2. The learned potential PET-MAD proposed forms at the interface from 102 starts. r²SCAN relaxed 8 of those forms, mostly the likeliest to be lowest. The perfect crystal, in a cell of 96 sites, was searched likewise. Throughout, the perfect crystal included, the guest replaces one Al atom. It may prefer another sort of site, which isn't compared here. A guest beside a vacancy wasn't tried, and a large one may lie lower there. Nor was it tried on the sites of the SiO2 or inside that, where it may lie lower. Relaxations ran to 0.015 eV/Å, looser than the program's default, on 4 k-points with a Gaussian smearing of 0.25 eV. Each energy is a single point on 22 k-points, at a smearing of 0.15 eV, with a search for lower electronic states, extrapolated to no smearing. In those the program solves a few k-points and interpolates to the rest, which isn't its default, and the search's trials take a coarser mesh. The other cells' meshes are about as dense. The other methods are such single points on r²SCAN's lowest structures, scaled to their own volume of CuAl2: PBEsol (510 eV, lengths × 1.0011) and RPBE (510 eV, lengths × 1.0199). Neighbours are an element's atoms up to 1.25 times as far as its nearest. A Bader charge is left out where the program warned that the basins are ill-defined. A segregation energy is a form's energy less that of the guest's lowest form in the perfect crystal, so a negative one means that the interface binds it. Whether the guest would dissolve or precipitate isn't tested.", "known_errors": "In our tests on 6 cases at interfaces, twice the area moved the lowest segregation energy by 0.04 eV on average (8% of the mean size, and at most 0.11 eV), and the change in the work of separation by 0.07 eV on average (8% of the mean size, and at most 0.18 eV). Harder searches on other potentials found a form over 0.05 eV lower, in the bulk or at the interface, in none of 20 random cases, and on the faces in 4 of 20. None of those tests had a compound wire or SiO2. ", "lab_check": "Too few measurements could be compared to pass or fail our segregation energies at interfaces. Against the only one, a loosely measured enthalpy at Al's interface with Al₂O₃, r²SCAN bound the guest too weakly, by 57% of the measured size.", "clean_interface": {"method": "r²SCAN", "surface_cells_of_wire_and_partner": [3, 5], "angle_between_their_shortest_lattice_vectors_deg": 15.0, "wire_strain_percent": 0, "partner_principal_strains_percent": [3.5, -0.4], "wire_thickness_A": 12.2, "partner_thickness_A": 10.4, "wire_atoms_in_a_full_layer": 18, "wire_atoms_added_at_the_interface": 0, "wires_outer_layers": [{"atoms": 18, "spacing_from_the_partners_first_layer_A": 1.9}], "pairs_across_the_interface": {"Al-O": {"shortest_A": 1.76, "within_2.24_A": {"pairs_per_nm2": 16.7, "mean_A": 1.89}}, "Al-Si": {"shortest_A": 2.87}, "Cu-O": {"shortest_A": 3.07}, "Cu-Si": {"shortest_A": 4.09}}, "work_of_separation_J_m2": 5.77, "work_of_adhesion_against_a_perfect_face_J_m2": 5.77, "work_of_parting_one_layer_within_the_wire_J_m2": 2.42, "bonds_that_the_partners_bare_face_formed_A": {"O-O": [1.45, 1.6, 1.61, 1.61]}, "partner": "Every layer of it has distorted, by 0.38 to 1.07 Å.", "found_by": "learned potentials' searches over translations and the number of the wire's formula units, with the lowest forms relaxed in r²SCAN. The orientation and termination were chosen, and the interface was kept sharp."}, "in_the_perfect_crystal": [{"form": "in place of Al", "r²SCAN": {"site_without_the_guest": {"neighbours": "4 Cu at a mean 2.56 Å and 11 Al at a mean 3.04 Å", "Voronoi_volume_A3": 15.6}, "guest_off_that_site_A": 1.13, "guest_to_neighbours_A": {"Al": [2.36, 2.37, 2.41, 2.77], "Cu": [2.52, 2.52]}, "guest_Voronoi_volume_A3": 16.2, "largest_move_of_the_host_A": 0.28, "guest_Bader_charge_e": -1.6}}], "at_the_interface": [{"form": "in place of Al, 0.3 Å from the plane", "such_places_per_nm2": 0.93, "r²SCAN": {"site_without_the_guest": {"neighbours": "1 O at a mean 2.00 Å, 2 Cu at a mean 2.52 Å and 6 Al at a mean 2.96 Å", "Voronoi_volume_A3": 17.3}, "guest_off_that_site_A": 0.94, "guest_to_neighbours_A": {"Al": [2.19, 2.43], "Cu": [2.49], "O": [3.01, 3.15, 3.16, 3.49, 3.51, 3.61]}, "guest_Voronoi_volume_A3": 19.8, "largest_move_of_the_host_A": 0.75, "guest_Bader_charge_e": -1.43, "segregation_energy_eV": -1.94}}, {"form": "in place of Al, 1.1 Å from the plane", "such_places_per_nm2": 0.93, "r²SCAN": {"site_without_the_guest": {"neighbours": "1 O at a mean 1.89 Å and 2 Cu at a mean 2.38 Å", "Voronoi_volume_A3": 17.2}, "guest_off_that_site_A": 0.76, "guest_to_neighbours_A": {"Al": [2.31, 2.48], "Cu": [2.35, 2.36], "O": [3.18, 3.36, 3.37, 3.44, 3.46, 3.6]}, "guest_Voronoi_volume_A3": 19.0, "largest_move_of_the_host_A": 0.81, "guest_Bader_charge_e": -1.29, "segregation_energy_eV": -1.65}}, {"form": "in place of Al, 0.6 Å from the plane", "such_places_per_nm2": 0.93, "r²SCAN": {"site_without_the_guest": {"neighbours": "1 O at a mean 1.86 Å and 2 Cu at a mean 2.38 Å", "Voronoi_volume_A3": 14.5}, "guest_off_that_site_A": 1.17, "guest_to_neighbours_A": {"Al": [2.2, 2.31], "Cu": [2.3], "O": [2.87, 2.9, 3.11, 3.25, 3.31, 3.34]}, "guest_Voronoi_volume_A3": 17.7, "largest_move_of_the_host_A": 0.95, "segregation_energy_eV": -1.64}}, {"form": "in place of Al, 0.4 Å from the plane", "such_places_per_nm2": 0.93, "r²SCAN": {"site_without_the_guest": {"neighbours": "1 O at a mean 1.90 Å, 1 Cu at a mean 2.38 Å and 4 Al at a mean 2.74 Å", "Voronoi_volume_A3": 16.5}, "guest_off_that_site_A": 1.38, "guest_to_neighbours_A": {"Cu": [2.19], "Al": [2.19, 2.36], "O": [2.87, 2.95, 3.02, 3.04, 3.08, 3.09, 3.4, 3.51]}, "guest_Voronoi_volume_A3": 16.8, "largest_move_of_the_host_A": 1.0, "guest_Bader_charge_e": -1.39, "segregation_energy_eV": -1.32}}, {"form": "off its site, 1.3 Å from the plane, with one Al site left empty 2.2 Å away", "such_places_per_nm2": 0.93, "r²SCAN": {"site_without_the_guest": {"neighbours": "4 Cu at a mean 2.58 Å and 9 Al at a mean 3.06 Å", "Voronoi_volume_A3": 16.9}, "guest_off_that_site_A": 2.22, "guest_to_neighbours_A": {"Cu": [2.2], "Al": [2.21, 2.22], "O": [2.97, 3.2, 3.32, 3.59]}, "guest_Voronoi_volume_A3": 21.7, "largest_move_of_the_host_A": 0.87, "segregation_energy_eV": -1.08}}, {"form": "in place of Al, 1.0 Å from the plane", "such_places_per_nm2": 0.93, "r²SCAN": {"site_without_the_guest": {"neighbours": "2 O at a mean 1.88 Å", "Voronoi_volume_A3": 15.0}, "guest_off_that_site_A": 1.02, "guest_to_neighbours_A": {"Cu": [2.26], "Al": [2.28, 2.35], "O": [2.89, 3.13, 3.22, 3.38]}, "guest_Voronoi_volume_A3": 18.6, "largest_move_of_the_host_A": 0.66, "guest_Bader_charge_e": -1.37, "segregation_energy_eV": -1.07}}, {"form": "in place of Al, 1.5 Å from the plane (the tightest site)", "such_places_per_nm2": 0.93, "r²SCAN": {"site_without_the_guest": {"neighbours": "1 O at a mean 1.93 Å, 2 Cu at a mean 2.55 Å and 7 Al at a mean 2.74 Å", "Voronoi_volume_A3": 13.5}, "guest_off_that_site_A": 1.2, "guest_to_neighbours_A": {"Cu": [2.24], "Al": [2.24, 2.27], "O": [2.95, 3.12, 3.25]}, "guest_Voronoi_volume_A3": 16.9, "largest_move_of_the_host_A": 1.04, "segregation_energy_eV": -0.86}}, {"form": "in place of Al, 2.2 Å from the plane (the roomiest site)", "such_places_per_nm2": 0.93, "r²SCAN": {"site_without_the_guest": {"neighbours": "4 Cu at a mean 2.59 Å and 8 Al at a mean 3.07 Å", "Voronoi_volume_A3": 17.8}, "guest_off_that_site_A": 1.23, "guest_to_neighbours_A": {"Cu": [2.4, 2.43], "Al": [2.4, 2.75, 2.8, 2.83], "O": [3.1, 3.24]}, "guest_Voronoi_volume_A3": 17.7, "largest_move_of_the_host_A": 0.55, "segregation_energy_eV": -0.55}}], "lowest_form": {"segregation_energy_eV": {"r²SCAN": -1.94, "PBEsol": -1.59, "RPBE": -1.64}, "agreement": "The methods agree on the sign. In r²SCAN, PBEsol and RPBE the interface binds the guest. They span 0.35 eV, or 18% of the largest."}, "cohesion": {"method": "The cell is parted between its two materials by 13 Å of vacuum, with a dipole correction, and relaxed. The change in the work of separation is the guest's energy on the faces less that in its lowest form at the interface (Rice and Wang's measure), so a positive one strengthens it and a negative one embrittles it. This is ideal brittle parting, with no plasticity, and it matters only as far as the guest gathers there. r²SCAN relaxed 3 of the potential's forms on the faces. The two materials stay joined at the cell's second interface.", "lab_check": "This sort missed its lab check, of the sign of a guest's effect on adhesion. With the guest in the lowest form that counted on either face, r²SCAN (in some cases r²SCAN+rVV10) had the right sign in 12 of 13 cases where it lowers a measured adhesion, and in 6 of 11 where it raises one (3 of 11 before we found values on oxides' faces unsound, and stopped counting them). With the guest kept on the wire's face those were 9 of 13 and 9 of 11. Most of the measurements are loose, and a bare face can be far more reactive than a real one.", "doubts": ["The bare oxygen-rich face is far more reactive than a real one, and the lowest way of pairing its oxygens wasn't searched for.", "Some of these results are doubtful; see the notes after them."], "with_the_guest_on_the_face_of_the_wire": {"form": "1.8 Å beyond the outermost plane of the face of CuAl2, with one Al site left empty 2.6 Å away", "r²SCAN": {"site_without_the_guest": {"neighbours": "2 Cu at a mean 2.47 Å and 7 Al at a mean 2.97 Å"}, "guest_off_that_site_A": 2.62, "guest_to_neighbours_A": {"Al": [2.2, 2.26]}, "largest_move_of_the_host_A": 0.55, "guest_Bader_charge_e": -1.52, "change_in_work_function_eV": 0.52, "segregation_energy_eV": -2.06}}, "with_the_guest_on_the_face_of_the_other_material": "No value is given. That parting may be the easier one.", "notes_on_the_results": {"doubts": ["In r²SCAN, PBEsol and RPBE, on the faces, the cell without the guest is magnetic, and the guest can change its moments.", "The clean CuAl2 parts more easily within itself, so this isn't where the joint would break, and its own atoms may also gain by staying on the other face.", "So its faces are metastable, and the value of a guest that disturbs them is unsure by up to about 2.6 eV."]}}, "structure": {"about": "The lowest form at the interface, relaxed in r²SCAN, in Å, from the guest outwards. The interface is normal to z.", "cell": [[6.001, 6.001, 0.0], [-12.001, 6.001, 0.0], [0.117, 0.661, 22.618]], "atoms": "S 0.00 0.00 0.00; Al 0.38 -2.16 -0.07; Al 2.06 1.18 -0.53; Cu -1.90 -0.35 -1.58; O -1.44 1.01 2.45; O 1.93 -2.34 0.85; O -0.31 3.00 0.93; Si -1.54 2.48 1.79; Al 0.01 -1.49 -3.12; O -2.22 -1.56 2.19; O -0.78 -3.34 0.77; Cu 1.14 2.59 -2.18; Al -0.42 3.49 -0.75; O 2.53 -0.39 2.55; Al -3.50 0.92 -0.02; Al -0.98 1.66 -3.08; Si -1.78 -0.37 3.22; O -2.77 2.48 0.66; Al 1.94 0.50 -3.22; O 2.63 2.70 0.55; Si 3.02 -1.84 1.97; Si -2.16 -3.07 1.64; O -0.46 -0.91 3.98; Cu 0.88 -3.51 -1.98; Cu 3.90 -0.23 -1.70; Al -3.79 -1.82 -0.71; Al 2.80 -3.27 -0.56; O -4.22 0.51 1.55; Cu -1.97 -0.40 -4.17; Al -3.86 0.68 -2.82; Si 3.08 0.67 3.66; Al 2.91 -2.40 -3.06; Al -2.88 -2.44 -3.20; O 4.42 -1.91 1.23; O -1.86 3.53 2.97; O 3.79 1.87 2.85; O 1.92 1.30 4.60; Al -3.41 3.86 -0.40; O -2.94 -0.07 4.31; Cu 1.00 2.57 -4.45; O 3.05 -2.89 3.20; Si 0.06 -2.00 5.05; Al 0.06 0.44 -5.42; O 0.75 -3.27 4.33; O 0.24 3.31 4.52; Al 5.37 -1.63 -0.22; Al -3.12 3.48 -3.11; Cu 0.99 -3.49 -4.36; Al 5.53 1.19 -0.44; Cu -1.88 5.17 -1.89; Cu 3.97 -0.46 -4.24; Si 2.09 -4.01 3.83; Al -5.85 0.15 -0.92; Si -0.85 4.34 3.95; O 1.66 -5.07 2.68; Cu -5.16 2.61 -1.55; Al 1.92 -1.44 -5.54; Al 4.94 1.58 -3.20; Si 1.16 2.42 5.49; Si -5.72 0.60 2.08; Al -1.04 -2.46 -5.53; O 4.17 -0.12 4.55; O 1.11 -1.24 6.02; O 6.20 -0.10 0.70; O -3.35 5.21 0.91; Al -3.01 1.55 -5.36; Si -3.61 1.05 5.28; O -1.20 -2.66 5.82; O -4.16 2.32 4.44; Al 3.04 1.62 -5.53; Al -1.10 3.46 -5.47; Al 2.03 -5.51 -2.98; O -6.70 0.39 0.78; Al -5.77 -1.29 -3.32; O 0.14 1.73 6.56; Al 5.97 -1.37 -2.98; O -6.05 -0.51 3.18; O -2.48 1.62 6.29; Cu -2.04 -0.47 -6.64; Al -4.04 -1.36 -5.51; O -6.10 2.03 2.73; Cu -5.13 2.51 -4.10; Si -5.38 3.09 3.69; Cu 1.01 2.56 -6.79; O -1.78 4.97 5.10; Si 4.78 -1.22 5.56; O 2.22 3.37 6.25; O 2.87 -4.76 5.01; O 3.60 -2.01 6.34; Si 7.36 -0.39 1.84; Si 2.28 -1.47 7.11; Al 4.84 -2.55 -5.33; Cu 0.97 -3.45 -6.75; Si -1.28 2.04 7.26; Al 3.01 -4.47 -5.49; O -4.80 0.29 6.08; O 5.61 -2.36 4.80; Si -2.33 -2.54 6.96; Cu 3.91 -0.45 -6.69; O 7.10 -1.65 2.79; Al -0.92 1.41 -7.66; Al -7.18 1.51 -2.93; O -2.01 -1.12 7.70; Al 1.87 0.52 -7.87; Al 6.00 0.48 -5.49; Al -6.06 0.48 -5.46; Al -4.13 4.59 -5.43; Al -0.15 -1.52 -8.13; O 2.78 -0.13 7.81; Al -8.33 0.49 0.04; Cu -5.05 2.49 -6.53; O -1.40 3.57 7.74; O 1.66 -2.50 8.18; O 5.78 -0.39 6.51; Al -2.96 3.33 -7.58; Al -3.10 -2.38 -7.89; Al 2.92 -2.39 -8.00; Al -4.04 0.51 -7.87; O -1.36 1.22 8.69; Cu -8.05 -0.51 -4.29; O 3.80 2.28 8.01; Si -1.79 -0.35 9.10; Al 4.88 1.66 -7.72; Si -5.74 0.63 7.36; Si 3.03 1.10 8.83; Cu -2.12 -0.42 -9.24; O -3.59 5.50 6.89; O 1.60 1.56 9.33; O -5.04 1.93 7.99; Al 5.88 -1.54 -7.63; Al 1.82 -5.55 -7.82; Al -6.00 -1.43 -7.70; Cu 0.06 0.64 -9.91; Cu 0.92 -3.59 -9.24; O -0.38 -0.51 9.95; Cu 4.00 -0.14 -9.17; Si 1.32 -3.68 9.22; O -7.27 0.87 6.84; Al 4.83 -4.32 -7.74; Si -0.89 4.40 9.04; Al -2.10 2.07 -9.74; O -5.79 -0.55 8.47; Al 0.13 1.42 10.20; Si 6.96 -0.37 7.60; Si -8.44 0.15 5.97; Cu -1.68 -3.05 -9.74; Al 1.87 -1.00 -10.16; O -3.03 -0.56 10.04; Cu 2.25 1.79 -10.12; Cu -8.10 -0.47 -6.80; O -0.22 3.34 10.11; Cu -5.09 2.51 -9.01; O 0.03 -3.25 10.17; Cu -1.81 4.51 -9.57; O 4.06 0.75 10.03; O 6.90 1.01 8.41; Si -5.13 2.95 9.24; O 6.70 -1.56 8.64; Al 0.13 3.05 -10.71; O 2.57 -3.86 10.21; O -2.09 5.17 9.81; O -3.81 3.01 10.19; Cu -3.91 0.93 -10.62; Al 0.03 -1.70 11.27; Al -5.82 -0.22 -9.97; Al -3.49 -1.66 -10.90; Al 2.68 -3.51 -10.93; Cu 2.32 -5.91 -10.16; Cu 4.07 -1.53 -11.17; Al 6.31 -1.14 -10.16; O -6.40 2.52 10.12; Al -3.19 4.47 11.10; Al 4.87 1.73 11.29; Al 5.30 -3.64 -10.79; Cu -7.58 0.84 11.05"}, "run_times": ["relaxations with the learned potential PET-MAD, which propose the guest's sites, 3 runs (96 to 175 atoms): 59 to 1,380 s each on 16 vCPUs (AMD EPYC, Intel Xeon).", "r²SCAN relaxation, 21 runs (96 to 175 atoms): 90 to 757 s each on 8 vCPUs (AMD EPYC, Intel Xeon).", "r²SCAN single point, with a search for lower electronic states, in the DFT code, 2 runs (96 atoms): 303 to 1,067 s each on 8 vCPUs (AMD EPYC, Intel Xeon).", "PBEsol stresses of the perfect crystal, for its lattice, in the DFT code (6 atoms): 51 s on 16 vCPUs (AMD EPYC).", "PBEsol single point, with a search for lower electronic states, in the DFT code, 2 runs (96 atoms): 140 to 452 s each on 8 vCPUs (AMD EPYC, Intel Xeon).", "RPBE stresses of the perfect crystal, for its lattice, in the DFT code (6 atoms): 49 s on 16 vCPUs (AMD EPYC).", "RPBE single point, with a search for lower electronic states, in the DFT code, 2 runs (96 atoms): 136 to 486 s each on 8 vCPUs (AMD EPYC, Intel Xeon).", "r²SCAN single point, with a search for lower electronic states, in the DFT code, 6 runs (175 atoms): 40 to 112 s each on one H100.", "r²SCAN single point, with a search for lower electronic states, in the DFT code, 7 runs (175 atoms): 608 to 860 s each on 16 vCPUs (AMD EPYC).", "PBEsol single point, with a search for lower electronic states, in the DFT code, 3 runs (175 atoms): 24 to 59 s each on one H100.", "PBEsol single point, with a search for lower electronic states, in the DFT code, 2 runs (175 atoms): 20 to 58 s each on one H200.", "RPBE single point, with a search for lower electronic states, in the DFT code, 4 runs (175 atoms): 24 to 87 s each on one H100.", "r²SCAN relaxation (175 atoms): 36 s on one H200.", "r²SCAN relaxation, 6 runs (175 atoms): 32 to 51 s each on one H100.", "RPBE single point, with a search for lower electronic states, in the DFT code (175 atoms): 57 s on one H200."]}